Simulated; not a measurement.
{"formula": "BaSnTe2", "space_group": "P2_1/c", "property": "Mössbauer parameters", "of": {"nucleus": "119Sn"}, "method": {"name": "r²SCAN+rVV10", "program": "dft", "known_error": "In our tests its isomer shifts missed 27 measured ones by 0.12 mm/s on average, and its splittings were typically a quarter off, and too large for tin(II)."}, "notes": ["The parameters are for atoms at rest. Velocities are for the γ ray of 23.87 keV. The splitting has the sign of eQVzz, for the excited level's tabulated quadrupole moment Q of −132 mb (Stone, IAEA, INDC(NDS)-0833, 2021).", "The isomer shift is against CaSnO₃ or SnO₂, from the density at the nucleus by a straight line that is fitted to the measured shifts of 27 sites. How well it ranks similar crystals hasn't been tested.", "Spin–orbit coupling is left out, which can move the gradients at and beside Sn and Te. In our tests it moved some heavy elements' by next to nothing, and Bi's in Bi₂Se₃ by over half.", "The remaining notes are on the crystal's structure and ground state.", "The gap in r²SCAN+rVV10 is typically 20 to 30% too narrow, by our tests."], "caution": "The crystal's structure or ground state is in some doubt; see the notes after the results.", "structure": {"cell": {"a": 6.802, "b": 12.942, "c": 6.847, "beta": 98.03}, "sites": [["Ba", "4e", 0.1082, 0.1045, 0.2879], ["Sn", "4e", 0.4226, 0.635, 0.6654], ["Te", "4e", 0.1495, 0.1306, 0.7961], ["Te", "4e", 0.3848, 0.6432, 0.0988]], "relaxed_in": "r²SCAN+rVV10", "starting_structure": "a guess, made by putting other elements into a known structure and scaling its cell"}, "values": {"sites": {"Sn": {"isomer_shift_mm_per_s": 3.03, "quadrupole_splitting_mm_per_s": 1.06, "Vzz_1e21_V_per_m2": -12.1, "asymmetry": 0.61, "Vzz_axis": "at 46° to its shortest bond (to Te)"}}}, "ground_state": {"method": "r²SCAN+rVV10", "program": "dft", "energy_above_hull_meV_per_atom": 24, "magnetic_order": "none"}, "notes_on_the_results": {"notes": ["By Löwdin's projections, Sn's valence shell holds 1.75 s and 2.07 p electrons, of which the p orbital along the axis of Vzz holds 0.80 electrons, and the two across it 0.63 each on average. These counts move charge from anions to cations, so they compare only between sites with like neighbours, and to about 0.03 electron. In our tests an imbalance of under 0.2 electron followed the gradient poorly. In a few test crystals an s electron was worth about +3.6 mm/s of shift, and a p electron −0.4.", "The remaining notes are on the crystal's structure and ground state.", "The crystal's relaxation moved far from the starting structure."]}, "run_times": {"this_property": ["r²SCAN+rVV10 single point with electric field gradients (16 atoms, 72 k-points): 15 s on 16 vCPUs (AMD EPYC).", "r²SCAN+rVV10 single point (16 atoms, 72 k-points): 21 s on 16 vCPUs (AMD EPYC).", "Together these used 9.6 vCPU-minutes."]}}